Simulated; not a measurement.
{"formula": "Lu2OsPd", "space_group": "P4/mmm", "property": "relaxed structure and formation energy", "method": {"name": "r²SCAN", "program": "dft", "known_error": "On alloys and other crystals with few anions or none in our tests, it missed measured formation enthalpies by 0.05 eV per atom and volumes by 1.5% on average. Its competing phases and elements may have used any of our builds. Put on one zero, their energies agreed within 0.13 meV per atom in nine of ten, but about one magnetic run in fifty ended in another state."}, "notes": ["A learned potential took the relaxation's first steps, and DFT finished it. No distortion of lower symmetry was looked for, except any that an order of spins or orbitals brings, so the crystal may be unstable against one.", "The values with spin–orbit coupling rest on a further run, with no atom moved. All the others leave it out.", "The hull is built from a list of measured and predicted phases of these elements, in the same method. Most of those were relaxed by a learned potential and then loosely by DFT, which in a few left the potential's cell as it was.", "In our tests the cohesive energies of 22 transition metals missed by 0.4 eV per atom on average, and a compound carries its elements' errors in proportion.", "The states at the Fermi level are averaged over about 0.1 eV.", "The formation energy is relative to hcp Lu (ferromagnetic in r²SCAN, unlike the real metal; the moments lower that metal by about 25 meV per Lu atom), hcp Os and fcc Pd (ferromagnetic in r²SCAN, unlike the real metal; the moments lower that metal by about 10 meV per Pd atom)."], "caution": "Some of these results are doubtful; see the notes after them.", "values": {"formation_energy_eV_per_atom": -0.692, "energy_above_hull_meV_per_atom": 0, "cohesive_energy_eV_per_atom": 5.91, "band_gap_eV": 0.0, "states_at_fermi_level_per_eV_per_atom": 0.26, "unenhanced_sommerfeld_coefficient_mJ_per_K2_per_mol_of_atoms": 0.62, "density_g_per_cm3": 14.11, "volume_Å3_per_atom": 19.03, "magnetic_order": "none", "formation_energy_with_spin_orbit_eV_per_atom": -0.691, "band_gap_with_spin_orbit_eV": 0.0, "states_at_fermi_level_with_spin_orbit_per_eV_per_atom": 0.24, "dimensions_of_bonding": 3, "is_polar": false, "nearest_neighbours_Å": {"Lu–Os": 2.87, "Lu–Pd": 2.96}, "neighbours": {"Lu": "4 Os at 2.87 Å, 4 Pd at 2.96 Å and 6 Lu (1 at 3.20, 4 at 3.37 and 1 at 3.49 Å)", "Os": "8 Lu at 2.87 Å, 2 Pd at 3.35 Å and 4 Os at 3.37 Å", "Pd": "8 Lu at 2.96 Å, 2 Os at 3.35 Å and 4 Pd at 3.37 Å"}, "lowest_mixture_of_other_formulas": [{"formula": "Lu4OsPd3", "space_group": "P4/mmm", "share_of_atoms": 0.667, "formation_energy_eV_per_atom": -0.815, "structure_is_by_analogy": true}, {"formula": "Lu2Os", "space_group": "I4/mmm", "share_of_atoms": 0.167, "formation_energy_eV_per_atom": -0.347, "structure_is_from": "Alexandria"}, {"formula": "LuOs2", "space_group": "P6_3/mmc", "share_of_atoms": 0.167, "formation_energy_eV_per_atom": -0.407, "structure_is_from": "the Materials Project"}], "energy_above_that_mixture_meV_per_atom": -23}, "structure": {"cell": {"a": 3.372, "c": 6.693}, "sites": [["Lu", "2g", 0, 0, 0.2389], ["Os", "1c", 0.5, 0.5, 0], ["Pd", "1d", 0.5, 0.5, 0.5]], "relaxed_in": "r²SCAN", "before_relaxation": {"source": "a calculated one from the Alexandria database", "space_group": "P4/mmm", "cell": {"a": 3.384, "c": 6.751}, "sites": [["Lu", "2g", 0, 0, 0.2395], ["Os", "1c", 0.5, 0.5, 0], ["Pd", "1d", 0.5, 0.5, 0.5]]}}, "notes_on_the_results": {"notes": ["Learned potentials relaxed some other structures of this formula and put them higher, and DFT didn't calculate them, so one may still be lower. The nearest is in space group Fm-3m, and is estimated to lie about 35 meV per atom higher.", "The relaxed crystal is itself among the listed phases, one from Alexandria.", "No lower state came from starting with parallel spins.", "Its electrons could fill whole bands, but these overlap the next by at least 1.11 eV."]}, "run_times": {"relaxation_and_ground_state": ["The learned potential PET-MAD, first guess at the structure, which DFT may not use (4 atoms): 12 s on 4 vCPUs (AMD EPYC).", "r²SCAN single point, 4 runs (4 atoms): from 6 s (432 k-points, light settings) to 10 s (432 k-points, spin-polarised, light settings) on 4 vCPUs (Intel Xeon), summing to 34 s.", "r²SCAN relaxation (4 atoms, 486 k-points, 5 steps): 12 s on 4 vCPUs (Intel Xeon).", "r²SCAN relaxation (4 atoms, 2,744 k-points, 6 steps): 8 s on 16 vCPUs (AMD EPYC).", "r²SCAN single point with band energies (4 atoms, 512 k-points, bands at 270 k-points): 18 s on 4 vCPUs (Intel Xeon).", "r²SCAN single point with density of states (4 atoms, 1,728 k-points): 20 s on 4 vCPUs (Intel Xeon).", "r²SCAN+SOC single point with density of states (4 atoms, 1,728 k-points): 22 s on 16 vCPUs (Intel Xeon).", "Together these used 14 vCPU-minutes."]}}